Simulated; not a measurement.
{"what": "The least recoil energy that knocks Si off a surface, as in sputtering and in the ion step of plasma atomic layer etching", "surface": "Si(100)-(2×1), with one OH and one H on each dimer, and every OH on the same side of the row", "kick": "It's given to the Si atom, along the outward normal.", "series": "Other records change the material, its ending, the modifier, its coverage, the kicked atoms or the angle.", "method": "Born–Oppenheimer molecular dynamics in plane-wave PAW DFT, with r²SCAN in VASP, a cutoff of 400 eV and no dipole correction. It has a shifted 2×2 mesh, Gaussian smearing of 0.08 eV, whose free energy it follows, and the PAW files H, O and Si.", "search": "The kicked atoms are given one common velocity, and the rest start still, at 0 K. Velocity Verlet moves them on VASP's forces, with no thermostat and a time step that keeps each move under about 0.1 Å. As bonds stretch, the electrons are solved again from spin-polarised starts, and a lower state is taken. A trial near the threshold then goes back to about where that state became the lower. The energy that it still gains is added to the outward motion of the kicked atoms and their ligands. A trial ends once the leading atom has turned back, or has come clear, with whatever it carries, by 2.5 Å more than the covalent radii's sum and at least 4 Å, or by 0.8 Å less once it's over the whole slab and pulled by under 0.2 eV/Å. One that does neither in 1.6 ps or 700 steps, or that nears the slab's next image, counts as not leaving. One that is clear counts as leaving if it has energy to spare. That is its kinetic energy along the normal, less the binding that remains and the numerical drift of the total energy, of which a hot molecule, or one with atoms that weren't kicked, is charged only its rise's share. The binding comes from the slab and the fragment calculated apart, each neutral and as it stands. Kicks are tried until one that takes it off and one that doesn't lie within 6%. That assumes that a stronger kick never does less, which can fail where the atom runs into others or can take them with it. Where that seemed likely, a weaker kick was tried too.", "limits": "This is one site and one direction, and counts only the first flight. What leaves is taken to be neutral, and the electrons stay in their lowest state that was found. Their total spin is free to change, which a real flight may be too quick for, and would then cost more. There are no vibrations, which would spread the threshold, and no spin–orbit coupling, which would lower it for a heavy open-shell atom. It isn't the ion energy at which sputtering begins, since an ion passes on only part of its energy, and that has to be turned outwards.", "check_against_measurements": "Three thresholds in r²SCAN were checked against electron-beam damage. A threshold's largest part is the energy to free an atom, which was checked by 24 elements' cohesive energies, without zero-point or spin–orbit terms. In r²SCAN those are a mean of 0.36 eV (6%) off, and the differences between elements 0.51 eV (25%), of which 94% have the right sign. The three thresholds meet the marks that were set beforehand, but those differences miss theirs, of 20%, so a comparison between elemental solids is rough. Si's own cohesive energy is 4.67 eV, 0.2% over its sublimation enthalpy at 298 K (CODATA, 1989). Its bonds to other elements weren't checked.", "slab": "H₂₄O₄Si₅₆, over 118 Å². The slab was cut from the bulk crystal, with 7 atomic layers and an H-capped back. The lowest 2 layers and their H are held. The best arrangements from annealing with the learned potential PET-MAD-S were at most 0.01 eV lower in DFT. Its lattice is r²SCAN+rVV10's, from our DFT code. Its free atoms were relaxed in r²SCAN in VASP, to a largest force of 0.03 eV/Å.", "threshold_in_r²SCAN": {"eV": 13.5, "between_eV": [13.37, 14.11], "found": "where the spare energy vanishes, by interpolation", "the_Si_leaves_just_above_it_as": "Si", "ratio_to_the_frozen_removal_energy": 1.5, "note": "After a kick of 13.37 eV, Si comes clear, but too slowly along the normal to get away. It then still has 0.8 eV of sideways motion, and wasn't followed further, so it might bounce off, and a kick under this threshold remove it in the end."}, "the_kicked_atoms": {"about": "In r²SCAN, before the kick. Bonds are judged by distance, up to 1.25 times the covalent radii's sum, but none is counted between a compound's cations, and only one for an H on a non-metal.", "kicked_mass_Da": 28.1, "depth_of_the_Si_under_the_highest_atom_Å": 3.26, "bonds_to_the_rest_Å": {"Si–Si": [2.35, 2.35, 2.36, 2.38]}, "in_the_way": "Going straight, a kicked Si would pass 1.23 Å from H 73. They're 3.48 Å apart at rest, and their covalent radii sum to 1.42. So it probably has to squeeze past, and the threshold may not be a measure of its bonds alone.", "the_slab's_gap_on_these_k_points_eV": 1.58}, "frozen_removal_energy": {"about": "The energy to take the kicked atoms far away with every atom frozen, theirs and the slab's, as single points on the r²SCAN structure. The slab and the free atoms are each neutral, and each the lowest that a few starting spins led to. The other methods start from r²SCAN's electronic states, and only rVV10 has long-range dispersion. Nothing relaxes, so it's more than a desorption energy.", "eV": {"r²SCAN": 9.02, "r²SCAN+rVV10": 9.18, "PBEsol": 9.13, "RPBE": 8.24, "HSE06": 9.18}, "the_methods": "agree that it costs energy", "spread_eV": 0.94, "spread_%_of_r²SCAN's": 10.4, "moments_in_r²SCAN_μB": {"free Si": 2, "the slab that is left": 0.0}}, "trials_in_r²SCAN": [{"kick_eV": 12.93, "outcome": "the Si turned back", "after_fs": 153, "steps_calculated": 110, "highest_rise_Å": 4.6, "gained_by_changes_of_spin_state_eV": 0.02, "drift_of_the_total_energy_%_of_the_kick": 1.5}, {"kick_eV": 13.37, "outcome": "Si comes clear, but would fall back", "after_fs": 293, "steps_calculated": 204, "highest_rise_Å": 6.28, "kinetic_energy_along_the_normal_eV": 0.04, "binding_that_remains_eV": 0.09, "spare_eV": -0.3, "gained_by_changes_of_spin_state_eV": 0.06, "drift_of_the_total_energy_%_of_the_kick": 1.8}, {"kick_eV": 14.11, "outcome": "Si leaves", "after_fs": 127, "steps_calculated": 94, "highest_rise_Å": 6.21, "kinetic_energy_along_the_normal_eV": 1.45, "binding_that_remains_eV": 0.12, "spare_eV": 1.22, "gained_by_changes_of_spin_state_eV": 0.03, "drift_of_the_total_energy_%_of_the_kick": 0.8}, {"kick_eV": 16.16, "outcome": "Si leaves", "after_fs": 91, "steps_calculated": 93, "highest_rise_Å": 5.97, "kinetic_energy_along_the_normal_eV": 3.72, "binding_that_remains_eV": 0.17, "spare_eV": 3.47, "gained_by_changes_of_spin_state_eV": 0.11, "drift_of_the_total_energy_%_of_the_kick": 0.5}], "the_slowest_flight_that_left": {"about": "In r²SCAN, after the kick of 14.11 eV. The rise, the kinetic energy and the pull are along the normal, for the centre of mass of the kicked atoms with any ligands that hung on them, less any that have broken away. Their moment is that within the PAW spheres, which hold only part of it.", "columns": ["fs", "rise_Å", "kinetic_energy_eV", "the_cell's_potential_energy_eV", "pull_back_eV_per_Å", "moment_μB"], "rows": [[5.57, 0.54, 12.49, 1.6, 5.38, 0.0], [11.74, 1.07, 9.4, 4.32, 5.39, 0.0], [17.58, 1.51, 7.36, 5.61, 4.0, 0.0], [25.47, 2.03, 5.43, 6.82, 3.36, 0.0], [34.33, 2.54, 4.33, 7.47, 1.35, 0.18], [44.18, 3.06, 3.69, 7.57, 1.1, 0.3], [53.76, 3.52, 3.18, 8.08, 1.12, 0.36], [65.36, 4.04, 2.62, 8.9, 1.01, 0.43], [77.36, 4.52, 2.16, 9.84, 0.88, 0.48], [90.86, 5.02, 1.8, 9.73, 0.57, 0.52], [105.86, 5.53, 1.59, 10.1, 0.28, 0.56], [120.86, 6.02, 1.48, 10.44, 0.19, 0.57]], "hardest_pull_eV_per_Å": 6.03, "at_a_rise_of_Å": 0.8, "as_Si_comes_clear": {"angle_from_the_normal_deg": 31, "kinetic_energy_of_its_sideways_motion_eV": 0.5, "kinetic_energy_of_the_slab_eV": 1.62, "largest_move_of_an_atom_of_the_slab_Å": 3.41}}, "least_energy_of_a_particle_that_could_give_the_kick": {"about": "By the kinematics of one elastic head-on collision, from the r²SCAN threshold. They hold only for one direct hit from behind the atom, as by an electron that has crossed a thin foil, and aren't thresholds for a plasma's ions.", "an_ion_eV": {"He": 30.9, "Ne": 13.9, "Ar": 13.9, "Kr": 18.0, "Xe": 23.3}, "an_electron_keV": 151.0}, "tests_of_the_method": {"The frozen removal energy in r²SCAN on a Γ-centred 3×3 mesh": {"eV": 9.03, "difference_eV": 0.01, "difference_%": 0.1}}, "structure": {"about": "In Å, with atoms counted from 0.", "cell": [[10.872, 0.0, 0.0], [0.0, 10.872, 0.0], [0.0, 0.0, 25.0]], "symbols": ["Si", "Si", "Si", "Si", "Si", "Si", "Si", "Si", "Si", "Si", "Si", "Si", "Si", "Si", "Si", "Si", "Si", "Si", "Si", "Si", "Si", "Si", "Si", "Si", "Si", "Si", "Si", "Si", "Si", "Si", "Si", "Si", "Si", "Si", "Si", "Si", "Si", "Si", "Si", "Si", "Si", "Si", "Si", "Si", "Si", "Si", "Si", "Si", "Si", "Si", "Si", "Si", "Si", "Si", "Si", "Si", "H", "H", "H", "H", "H", "H", "H", "H", "H", "H", "H", "H", "H", "H", "H", "H", "O", "H", "O", "H", "H", "H", "H", "H", "O", "H", "O", "H"], "positions": [[5.436, 5.436, 2.928], [8.154, 8.154, 2.928], [5.436, 0.0, 2.928], [8.154, 2.718, 2.928], [0.0, 5.436, 2.928], [2.718, 8.154, 2.928], [0.0, 0.0, 2.928], [2.718, 2.718, 2.928], [9.513, 6.795, 4.287], [1.359, 9.513, 4.287], [9.513, 1.359, 4.287], [1.359, 4.077, 4.287], [4.077, 6.795, 4.287], [6.795, 9.513, 4.287], [4.077, 1.359, 4.287], [6.795, 4.077, 4.287], [8.175, 5.414, 5.643], [0.021, 8.132, 5.643], [8.131, 0.022, 5.643], [10.85, 2.74, 5.643], [2.696, 5.458, 5.643], [5.414, 8.176, 5.643], [2.739, 10.85, 5.643], [5.457, 2.697, 5.643], [1.36, 6.796, 7.08], [4.077, 9.513, 7.08], [1.357, 1.358, 6.922], [4.076, 4.077, 6.923], [6.793, 6.794, 6.922], [9.512, 9.512, 6.922], [6.795, 1.36, 7.08], [9.513, 4.077, 7.08], [0.004, 5.433, 8.478], [2.722, 8.152, 8.48], [0.008, 10.861, 8.244], [2.728, 2.705, 8.24], [5.444, 5.426, 8.244], [8.164, 8.141, 8.239], [5.44, 10.869, 8.478], [8.158, 2.716, 8.48], [4.148, 6.715, 9.726], [6.867, 9.43, 9.715], [4.014, 1.424, 9.732], [6.73, 4.144, 9.733], [9.449, 6.86, 9.732], [1.294, 9.579, 9.734], [9.584, 1.279, 9.725], [1.432, 3.995, 9.716], [3.212, 4.921, 10.944], [5.936, 7.643, 10.945], [2.218, 0.503, 10.943], [4.936, 3.22, 10.942], [7.655, 5.938, 10.943], [10.37, 8.656, 10.942], [8.646, 10.357, 10.943], [0.499, 2.209, 10.945], [4.63, 4.63, 2.006], [6.242, 6.242, 2.006], [7.348, 7.348, 2.006], [8.959, 8.959, 2.006], [4.632, 10.068, 2.0], [6.239, 0.804, 2.0], [7.35, 1.914, 2.0], [8.957, 3.522, 2.0], [0.804, 6.239, 2.0], [10.068, 4.632, 2.0], [3.522, 8.957, 2.0], [1.914, 7.35, 2.0], [0.806, 0.806, 2.006], [10.066, 10.066, 2.006], [1.912, 1.912, 2.006], [3.524, 3.524, 2.006], [2.675, 5.298, 12.476], [3.212, 5.922, 12.981], [5.418, 8.042, 12.477], [5.959, 8.68, 12.959], [2.583, 0.138, 12.344], [5.298, 2.855, 12.344], [8.021, 5.572, 12.343], [10.731, 8.29, 12.344], [8.107, 10.734, 12.474], [8.642, 0.486, 12.98], [10.852, 2.609, 12.477], [0.522, 3.246, 12.96]], "held_atoms": [0, 1, 2, 3, 4, 5, 6, 7, 8, 9, 10, 11, 12, 13, 14, 15, 56, 57, 58, 59, 60, 61, 62, 63, 64, 65, 66, 67, 68, 69, 70, 71], "kicked_atoms": [40], "direction_of_the_kick": [0, 0, 1], "moves_of_over_0.2_Å_by_the_end_of_the_trial_at_14.11_eV": {"Si 33": [0.29, -0.29, -0.1], "Si 36": [-0.37, 0.36, 0.17], "Si 39": [-0.18, 0.17, 0.06], "Si 40": [0.21, 1.83, 6.21], "Si 41": [-0.07, -0.15, 0.24], "Si 43": [-0.31, 0.27, 0.24], "Si 45": [0.18, -0.19, 0.01], "Si 47": [0.11, 0.07, 0.33], "Si 48": [-0.29, -0.8, 1.06], "Si 49": [0.37, 0.09, 0.73], "Si 51": [-0.1, 0.01, 0.28], "Si 52": [0.04, 0.06, 0.21], "O 72": [-0.07, -2.34, 0.79], "H 73": [0.26, -3.37, 0.4], "O 74": [1.15, 0.34, 0.76], "H 75": [0.82, 0.66, 0.18], "H 77": [0.13, -0.21, 0.13], "H 78": [0.22, -0.18, 0.06], "H 81": [0.13, 0.16, -0.16], "O 82": [-0.6, -0.43, -0.2], "H 83": [-0.72, -0.7, 0.11]}}, "run_times": ["r²SCAN relaxation in VASP (84 atoms): 361 s on 32 vCPUs (AMD EPYC).", "single point in VASP (r²SCAN), 7 runs (83 to 84 atoms): 71 to 564 s each on 32 vCPUs (AMD EPYC).", "single points of a free atom or molecule in VASP, in several spin states (r²SCAN) (1 atoms): 33 s on 16 vCPUs (AMD EPYC).", "a leg of a r²SCAN trajectory in VASP, 12 runs (84 atoms): 858 to 4,963 s each on 32 vCPUs (AMD EPYC).", "single points in VASP (r²SCAN, r²SCAN+rVV10, PBEsol, RPBE), 2 runs (83 to 84 atoms): 154 to 404 s each on 32 vCPUs (AMD EPYC).", "single points of a free atom or molecule in VASP, in several spin states (r²SCAN, r²SCAN+rVV10, PBEsol, RPBE) (1 atoms): 51 s on 16 vCPUs (AMD EPYC).", "r²SCAN single point in VASP, with Bader's charges by critic2 (84 atoms): 94 s on 32 vCPUs (AMD EPYC).", "single points in VASP (r²SCAN, HSE06), 2 runs (83 to 84 atoms): 772 to 1,905 s each on 32 vCPUs (AMD EPYC).", "single points of a free atom or molecule in VASP, in several spin states (r²SCAN, HSE06) (1 atoms): 46 s on 16 vCPUs (AMD EPYC)."]}